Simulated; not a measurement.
{"formula": "CsFeSbF6", "space_group": "P1", "property": "magnetic ground state among collinear orders", "method": {"name": "r²SCAN+U (U = 2.5 eV on Fe)", "program": "dft", "known_error": "On oxides and halides with a U in our tests, it told rightly whether a magnet has a net moment or is an antiferromagnet in 158 of 184, missed measured ordered moments by 0.3 μB on average, and gave an order to 10 of 11 that really have none. Its competing phases and elements may have used any of our builds. Put on one zero, their energies agreed within 0.13 meV per atom in nine of ten, but about one magnetic run in fifty ended in another state."}, "notes": ["The moments are spins alone, and a site's is that within a sphere whose radius is about 0.4 of its atom's shortest bond.", "A label such as F4 counts that element's sites, in the structure's order.", "The values with spin–orbit coupling rest on a further run, with no atom moved and the spins started along c. All the others leave it out.", "In our tests on five chlorides and bromides, the gap in r²SCAN with a U was up to 1.5 eV too narrow. We have tested no fluoride, whose gap may be several eV too narrow."], "caution": "Some of these results are doubtful; see the notes after them.", "structure": {"cell": {"a": 5.323, "b": 5.727, "c": 6.035, "alpha": 90.09, "beta": 88.02, "gamma": 67.71}, "sites": [["Cs", "1a", 0, 0, 0], ["Fe", "1a", 0.3277, 0.2874, 0.471], ["Sb", "1a", 0.6964, 0.6365, 0.506], ["F", "1a", 0.0372, 0.5233, 0.2654], ["F", "1a", 0.3383, 0.6145, 0.6413], ["F", "1a", 0.4826, 0.9281, 0.2924], ["F", "1a", 0.4807, 0.0857, 0.7205], ["F", "1a", 0.5805, 0.4396, 0.2834], ["F", "1a", 0.9455, 0.2522, 0.5709]], "relaxed_in": "r²SCAN+U (U = 2.5 eV on Fe)", "starting_structure": "a calculated one from the Alexandria database"}, "values": {"magnetic_order": "ferromagnetic", "kind_of_order_is_decided_in_this_method": false, "net_moment_μB_per_formula_unit": 4.0, "magnetisation_T": 0.27, "site_moments_μB": {"Fe": 3.36, "F4": 0.06}, "with_spin_orbit": {"sizes_of_spin_moments_μB": {"Fe": 3.36}, "net_spin_moment_μB_per_formula_unit": 4.0}, "without_it_on_the_same_k_points": {"sizes_of_spin_moments_μB": {"Fe": 3.36}, "net_spin_moment_μB_per_formula_unit": 4.0}, "list_of_orders": [{"order": "spins opposed in all of the Fe–Fe pairs at 5.32 Å, all at 5.73 Å and all at 6.04 Å", "energy_meV_per_magnetic_atom": -0.2}, {"order": "spins opposed in all of the Fe–Fe pairs at 5.32 Å, all at 5.73 Å and none at 6.04 Å", "energy_meV_per_magnetic_atom": -0.2}, {"order": "spins opposed in all of the Fe–Fe pairs at 5.32 Å, none at 5.73 Å and all at 6.04 Å", "energy_meV_per_magnetic_atom": -0.2}, {"order": "spins opposed in all of the Fe–Fe pairs at 5.32 Å, none at 5.73 Å and none at 6.04 Å", "energy_meV_per_magnetic_atom": -0.2}, {"order": "parallel spins", "energy_meV_per_magnetic_atom": 0}]}, "ground_state": {"method": "r²SCAN+U", "program": "dft", "energy_above_hull_meV_per_atom": 82}, "notes_on_the_results": {"notes": ["By their coarse meshes of k-points, the list's energies can be several meV off.", "The lowest orders that were compared lie within 1 meV per magnetic atom of each other, so in this method the crystal would order only below about 10 K, if at all, unless other pairs of spins couple more strongly.", "The crystal's relaxation moved far from the starting structure.", "The magnetic order is undecided, since the lowest states are too close to rank with confidence. One of them has opposed spins and no net moment, and the values are for another.", "No state is clearly lower than this one, of those found from nine collinear starts. The list's distances and energies, per Fe, are from rougher runs with fewer k-points, on the structure relaxed from parallel spins. With the full k-points, and relaxed only where that promised a gain, the best other state lies 0.2 meV per Fe lower. That is so slight that parallel spins are shown by convention. In the rougher runs, an opposed order at −0.2 meV per Fe has a gap in r²SCAN+U that is 0.09 eV wider than parallel spins'. The list leaves out further states, from −0.2 up.", "The electrons with a U may settle in several states, and this is the lowest that a search found in this cell."]}}